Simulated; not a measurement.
{"formula": "Sc2CAs", "space_group": "P6_3/mmc", "property": "orbital make-up of the electronic states", "method": {"name": "r²SCAN, with Löwdin's projections of the states", "program": "our DFT code", "known_error": "In our tests on 61 crystals, our DFT code and VASP agreed within 0.05 eV on a centre and 1 point on a share nine times in ten, but another choice of orbitals often changes a share by 10 to 60% of itself, and typically moves a centre by 0.1 eV, or by 0.3 for an early metal's d and 0.7 for a metal's p."}, "notes": ["Our DFT code projects the states on free atoms' orbitals, made orthogonal by Löwdin's method, and our own script averages over energy, so counts and shares are approximate.", "A shell's centre is the mean energy of the middle 80% of its filled states, over all its element's atoms, and its marks are the means around their 10% and 90% points. Its count includes its share of the bonds, so a formally empty shell has one too.", "Energies are from the Fermi level, and states are counted down to −17 eV. A shell may have gaps between its marks, so its centre is a mean and needn't be a level. Weight in a distant band can pull a mark far out, and the centre too.", "Densities of states are of both spins, and are converged to about 5%, except beside narrow peaks and in dips. Those at the Fermi level are averaged over about 0.1 eV, so beside a steep edge they take in its tail.", "The rest of the states lies in shells that aren't named, such as most elements' outer s, or in no orbital, as between the atoms. Most metals' empty p shells aren't projected on, so their neighbours' counts and shares take in part of that weight.", "The d shell of Sc is wide enough to take in part of the neighbours' states, so its weight in the filled states and at the Fermi level can be too high."], "structure": {"cell": {"a": 3.385, "c": 13.127}, "sites": [["Sc", "4f", "1/3", "2/3", 0.5935], ["C", "2a", 0, 0, 0], ["As", "2c", "1/3", "2/3", 0.25]], "relaxed_in": "r²SCAN", "starting_structure": "a calculated one from the Alexandria database"}, "values": {"filled_shells": {"Sc 3d": {"electrons_per_atom": 1.7, "centre_eV": null, "lower_mark_eV": null, "upper_mark_eV": -0.9}, "C 2p": {"electrons_per_atom": 3.5, "centre_eV": -1.74, "lower_mark_eV": -3.2, "upper_mark_eV": -1.1}, "As 4s": {"electrons_per_atom": 1.7, "centre_eV": -10.64, "lower_mark_eV": -11.8, "upper_mark_eV": -8.2}, "As 4p": {"electrons_per_atom": 3.8, "centre_eV": -2.63, "lower_mark_eV": -4.3, "upper_mark_eV": -0.7}}, "states_at_the_fermi_level_per_eV_per_atom": 0.24, "mean_states_per_eV_per_atom_in_ranges_from_the_fermi_level": {"−1.5 to 0 eV": 0.66, "−0.3 to 0 eV": 0.22, "0 to 0.3 eV": 0.26, "0 to 1.5 eV": 0.38}, "shares_at_the_fermi_level_percent": {"As 4p": 57, "Sc 3d": 35, "C 2p": 4, "As 4s": 1, "the rest": 3}, "states_at_the_fermi_level_per_eV_per_atom_of_its_element": {"Sc 3d": 0.17, "C 2p": 0.04, "As 4s": 0.007, "As 4p": 0.56}}, "ground_state": {"method": "r²SCAN", "program": "our DFT code", "energy_above_hull_meV_per_atom": 122, "magnetic_order": "none"}, "notes_on_the_results": {"notes": ["Part of Sc 3d lies far down, among the s bands, which pull its lower mark down to −8.0 eV, and can pull its centre too, which comes out at −2.34 eV, so neither is given as a value.", "Within 1.5 eV of the Fermi level the density of states, per eV and atom and averaged over about 0.1 eV, is highest (1.74) at −1.20 eV. It stays above half of that from −1.68 to −1.02 eV, which reaches beyond those 1.5 eV. Within 1.5 eV of the Fermi level it is lowest (0.19) at −0.55 eV."]}, "run_times": {"this_property": ["Our DFT code, r²SCAN single point with density of states (8 atoms, 432 k-points, 2,420-point k-mesh for the density of states): 25 s on 4 vCPUs (Intel Xeon)."]}}